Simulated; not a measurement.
{"series": "A free film of a compound in the phase monoclinic (P2₁/c) with (111) faces, 10 layers of cations thick, at its crystal's own lattice, bare", "what_changes": "the compound", "about": "These values are gathered from the members' own records, and the series may have further members that aren't given here. A pair of members is compared in the methods that have both. The methods disagree on it if two put it in opposite orders, each by more than any stated margin, and it's otherwise too close to tell if one is within that margin. Signs are counted likewise. A percentage is null where the mean size is within the margin. Agreement between methods doesn't show that they're right.", "quantities": [{"quantity": "the mean surface energy of its two faces, in J/m²", "methods_and_checks": ["Single points, in VASP unless another code is named, on r²SCAN+rVV10 structures that the learned potential PET-MAD searched, at 0 K with static nuclei. One-shot HSE06 is HSE06's energy and levels on r²SCAN+rVV10's orbitals, without self-consistency. r²SCAN+rVV10's bare surface energies, as means over Wulff shapes, against 17 measured on oxides, nearly all by calorimetry on powders: 28% off on average (our mark is 25%), and 7 are too large in size; the changes between them are 79% off (mark 50%), and 37 of 49 go the right way. This missed our marks. The measurements disagree too: monoclinic ZrO2 has 3.45 J/m² by its heat of solution (Radha et al., 2009), and 1.93 by that of adsorbing water (Drazin and Castro, 2015). r²SCAN+rVV10's shifts of the outer atoms, against 18 from diffraction on TiO2, Al2O3, MgO and ZnO: 64% off on average (our mark is 40%), and 12 are too large in size; 16 of 18 have the right sign. This missed our marks. A search with twice the effort, from another seed, found a lower form, by over 0.02 J/m², in 0 of 40 bare films that keep their phase. The largest gain was 0.00 J/m², or 0% of their mean surface energy. The records give the forms so found, but a film with no such start may have missed as much."], "members": [{"member": "HfO2", "r²SCAN+rVV10": 1.73, "r²SCAN": 1.485, "PBEsol": 1.4, "LDA": 1.643, "one-shot HSE06": 1.35}, {"member": "ZrO2", "r²SCAN+rVV10": 1.565, "r²SCAN": 1.338, "PBEsol": 1.282, "LDA": 1.522, "one-shot HSE06": 1.242}, {"member": "Hf0.5Zr0.5O2", "r²SCAN+rVV10": 1.644, "r²SCAN": 1.408, "PBEsol": 1.338, "LDA": 1.579, "one-shot HSE06": 1.293}], "agreement": {"margin": 0.02, "all methods": {"on_each_member's_sign": {"agree": 3, "disagree": 0}, "on_each_pair's_order": {"agree": 3, "disagree": 0}}, "r²SCAN against r²SCAN+rVV10": {"on_each_member's_sign": {"agree": 3, "disagree": 0}, "on_each_pair's_order": {"agree": 3, "disagree": 0}, "mean_difference": -0.236, "mean_absolute_difference_as_percent_of_the_mean_size": 14.3, "mean_absolute_difference_in_changes_between_members_as_percent_of_their_mean_size": 10.9}, "PBEsol against r²SCAN+rVV10": {"on_each_member's_sign": {"agree": 3, "disagree": 0}, "on_each_pair's_order": {"agree": 3, "disagree": 0}, "mean_difference": -0.306, "mean_absolute_difference_as_percent_of_the_mean_size": 18.6, "mean_absolute_difference_in_changes_between_members_as_percent_of_their_mean_size": 28.5}, "LDA against r²SCAN+rVV10": {"on_each_member's_sign": {"agree": 3, "disagree": 0}, "on_each_pair's_order": {"agree": 3, "disagree": 0}, "mean_difference": -0.065, "mean_absolute_difference_as_percent_of_the_mean_size": 3.9, "mean_absolute_difference_in_changes_between_members_as_percent_of_their_mean_size": 26.7}, "one-shot HSE06 against r²SCAN+rVV10": {"on_each_member's_sign": {"agree": 3, "disagree": 0}, "on_each_pair's_order": {"agree": 3, "disagree": 0}, "mean_difference": -0.351, "mean_absolute_difference_as_percent_of_the_mean_size": 21.3, "mean_absolute_difference_in_changes_between_members_as_percent_of_their_mean_size": 34.5}}}, {"quantity": "the film's energy over the compound's usual crystal, in meV per cation", "methods_and_checks": ["Single points, in VASP unless another code is named, on r²SCAN+rVV10 structures that the learned potential PET-MAD searched, at 0 K with static nuclei. One-shot HSE06 is HSE06's energy and levels on r²SCAN+rVV10's orbitals, without self-consistency. r²SCAN+rVV10's bare surface energies, as means over Wulff shapes, against 17 measured on oxides, nearly all by calorimetry on powders: 28% off on average (our mark is 25%), and 7 are too large in size; the changes between them are 79% off (mark 50%), and 37 of 49 go the right way. This missed our marks. The measurements disagree too: monoclinic ZrO2 has 3.45 J/m² by its heat of solution (Radha et al., 2009), and 1.93 by that of adsorbing water (Drazin and Castro, 2015). r²SCAN+rVV10's shifts of the outer atoms, against 18 from diffraction on TiO2, Al2O3, MgO and ZnO: 64% off on average (our mark is 40%), and 12 are too large in size; 16 of 18 have the right sign. This missed our marks. A search with twice the effort, from another seed, found a lower form, by over 0.02 J/m², in 0 of 40 bare films that keep their phase. The largest gain was 0.00 J/m², or 0% of their mean surface energy. The records give the forms so found, but a film with no such start may have missed as much."], "members": [{"member": "HfO2", "r²SCAN+rVV10": 262.3, "r²SCAN": 225.2, "PBEsol": 212.3, "LDA": 249.1, "one-shot HSE06": 204.7}, {"member": "ZrO2", "r²SCAN+rVV10": 241.3, "r²SCAN": 206.3, "PBEsol": 197.7, "LDA": 234.7, "one-shot HSE06": 191.5}, {"member": "Hf0.5Zr0.5O2", "r²SCAN+rVV10": 251.3, "r²SCAN": 215.3, "PBEsol": 204.6, "LDA": 241.4, "one-shot HSE06": 197.6}], "agreement": {"margin": 3.0, "all methods": {"on_each_member's_sign": {"agree": 3, "disagree": 0}, "on_each_pair's_order": {"agree": 3, "disagree": 0}}, "r²SCAN against r²SCAN+rVV10": {"on_each_member's_sign": {"agree": 3, "disagree": 0}, "on_each_pair's_order": {"agree": 3, "disagree": 0}, "mean_difference": -36.0, "mean_absolute_difference_as_percent_of_the_mean_size": 14.3, "mean_absolute_difference_in_changes_between_members_as_percent_of_their_mean_size": 10.0}, "PBEsol against r²SCAN+rVV10": {"on_each_member's_sign": {"agree": 3, "disagree": 0}, "on_each_pair's_order": {"agree": 3, "disagree": 0}, "mean_difference": -46.8, "mean_absolute_difference_as_percent_of_the_mean_size": 18.6, "mean_absolute_difference_in_changes_between_members_as_percent_of_their_mean_size": 30.5}, "LDA against r²SCAN+rVV10": {"on_each_member's_sign": {"agree": 3, "disagree": 0}, "on_each_pair's_order": {"agree": 3, "disagree": 0}, "mean_difference": -9.9, "mean_absolute_difference_as_percent_of_the_mean_size": 3.9, "mean_absolute_difference_in_changes_between_members_as_percent_of_their_mean_size": 31.4}, "one-shot HSE06 against r²SCAN+rVV10": {"on_each_member's_sign": {"agree": 3, "disagree": 0}, "on_each_pair's_order": {"agree": 3, "disagree": 0}, "mean_difference": -53.7, "mean_absolute_difference_as_percent_of_the_mean_size": 21.3, "mean_absolute_difference_in_changes_between_members_as_percent_of_their_mean_size": 37.1}}}, {"quantity": "the film's gap, in eV", "methods_and_checks": ["Single points, in VASP unless another code is named, on r²SCAN+rVV10 structures that the learned potential PET-MAD searched, at 0 K with static nuclei. One-shot HSE06 is HSE06's energy and levels on r²SCAN+rVV10's orbitals, without self-consistency. The crystals' ionisation energies in HSE06, one-shot or self-consistent, against 9 from photoemission on oxides and GaN: 7% off on average (our mark is 10%), and 3 are too large in size; the changes between them are 71% off (mark 50%), and 24 of 27 go the right way. This missed our marks. A search with twice the effort, from another seed, found a lower form, by over 0.02 J/m², in 0 of 40 bare films that keep their phase. The largest gain was 0.00 J/m², or 0% of their mean surface energy. The records give the forms so found, but a film with no such start may have missed as much. One-shot gaps are wider than self-consistent ones by 10% in TiO2, 32% in CeO2, and within 5% of them in our other compounds that had both."], "members": [{"member": "HfO2", "r²SCAN+rVV10": 4.39, "one-shot HSE06": 5.6}, {"member": "ZrO2", "r²SCAN+rVV10": 4.07, "one-shot HSE06": 5.26}, {"member": "Hf0.5Zr0.5O2", "r²SCAN+rVV10": 4.15, "one-shot HSE06": 5.34}], "agreement": {"margin": 0.05, "one-shot HSE06 against r²SCAN+rVV10": {"on_each_member's_sign": {"agree": 3, "disagree": 0}, "on_each_pair's_order": {"agree": 3, "disagree": 0}, "mean_difference": 1.2, "mean_absolute_difference_as_percent_of_the_mean_size": 28.5, "mean_absolute_difference_in_changes_between_members_as_percent_of_their_mean_size": 6.3}}}, {"quantity": "the crystal's ionisation energy through the film's faces, as their mean, in eV", "methods_and_checks": ["Single points, in VASP unless another code is named, on r²SCAN+rVV10 structures that the learned potential PET-MAD searched, at 0 K with static nuclei. One-shot HSE06 is HSE06's energy and levels on r²SCAN+rVV10's orbitals, without self-consistency. The crystals' ionisation energies in HSE06, one-shot or self-consistent, against 9 from photoemission on oxides and GaN: 7% off on average (our mark is 10%), and 3 are too large in size; the changes between them are 71% off (mark 50%), and 24 of 27 go the right way. This missed our marks. A search with twice the effort, from another seed, found a lower form, by over 0.02 J/m², in 0 of 40 bare films that keep their phase. The largest gain was 0.00 J/m², or 0% of their mean surface energy. The records give the forms so found, but a film with no such start may have missed as much. One-shot gaps are wider than self-consistent ones by 10% in TiO2, 32% in CeO2, and within 5% of them in our other compounds that had both."], "members": [{"member": "HfO2", "r²SCAN+rVV10": 7.39, "one-shot HSE06": 8.13}, {"member": "ZrO2", "r²SCAN+rVV10": 7.24, "one-shot HSE06": 7.97}, {"member": "Hf0.5Zr0.5O2", "r²SCAN+rVV10": 7.31, "one-shot HSE06": 8.04}], "agreement": {"margin": 0.05, "one-shot HSE06 against r²SCAN+rVV10": {"on_each_member's_sign": {"agree": 3, "disagree": 0}, "on_each_pair's_order": {"agree": 3, "disagree": 0}, "mean_difference": 0.733, "mean_absolute_difference_as_percent_of_the_mean_size": 10.0, "mean_absolute_difference_in_changes_between_members_as_percent_of_their_mean_size": 6.7}}}, {"quantity": "the mean surface stress, in N/m", "methods_and_checks": ["Single points, in VASP unless another code is named, on r²SCAN+rVV10 structures that the learned potential PET-MAD searched, at 0 K with static nuclei. One-shot HSE06 is HSE06's energy and levels on r²SCAN+rVV10's orbitals, without self-consistency. It hasn't been checked against measurements. A search with twice the effort, from another seed, found a lower form, by over 0.02 J/m², in 0 of 40 bare films that keep their phase. The largest gain was 0.00 J/m², or 0% of their mean surface energy. The records give the forms so found, but a film with no such start may have missed as much."], "members": [{"member": "HfO2", "r²SCAN+rVV10": 3.48}, {"member": "ZrO2", "r²SCAN+rVV10": 3.19}, {"member": "Hf0.5Zr0.5O2", "r²SCAN+rVV10": 3.28}]}]}